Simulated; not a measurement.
{"formula": "PuSI", "space_group": "Pmmn", "property": "magnetic ground state among collinear orders", "method": {"name": "r²SCAN+rVV10", "program": "dft", "known_error": "On compounds of Ce, Yb and the actinides in our tests, it told rightly whether a magnet has a net moment or is an antiferromagnet in 29 of 41, and gave moments to 30 of 43 that have no magnetic order."}, "notes": ["The moments are spins alone, and a site's is that within a sphere whose radius is about 0.4 of its atom's shortest bond.", "The values with spin–orbit coupling rest on a further run, with no atom moved and the spins started along c. All the others leave it out. A small change in an actinide's spin doesn't show that the coupling matters little.", "A partly filled 5f shell has several states in r²SCAN, and a calculation can end in one that is up to 0.1 eV per atom above the lowest, with another gap and another ranking of the magnetic orders.", "The moments on plutonium are the spins alone, without the orbital moment, which opposes the spin and is usually as large or larger. The real moments on plutonium, and their order, may be quite different, or they may vanish. With five 5f electrons plutonium's real moment is about 1 μB at most, and with six it is zero, so a larger spin here doesn't mean a larger real moment.", "r²SCAN puts the filled 5f levels of plutonium too high and the empty ones too low, so the real gap may be much wider than r²SCAN's.", "The ground state's two gaps alone don't show whether spin–orbit coupling has inverted the bands."], "caution": "Some of these results are doubtful; see the notes after them.", "values": {"magnetic_order": "ferromagnetic", "kind_of_order_is_decided_in_this_method": false, "net_moment_μB_per_formula_unit": 5.0, "magnetisation_T": 0.54, "site_moments_μB": {"Pu": 4.74, "S": -0.08, "I": -0.05}, "with_spin_orbit": {"sizes_of_spin_moments_μB": {"Pu": 4.57}, "net_spin_moment_μB_per_formula_unit": 4.86}, "without_it_on_the_same_k_points": {"sizes_of_spin_moments_μB": {"Pu": 4.74}, "net_spin_moment_μB_per_formula_unit": 5.0}, "list_of_orders": [{"order": "parallel spins", "energy_meV_per_magnetic_atom": 0}, {"order": "spins opposed in none of the Pu–Pu pairs at 4.16 Å, none at 4.40 Å, none at 5.42 Å and all at 7.60 Å", "energy_meV_per_magnetic_atom": 0.3}, {"order": "spins opposed in 1/4 of the Pu–Pu pairs at 4.16 Å, half at 4.40 Å, none at 5.42 Å and 3/4 at 7.60 Å", "energy_meV_per_magnetic_atom": 1.9}, {"order": "spins opposed in half of the Pu–Pu pairs at 4.16 Å, all at 4.40 Å, none at 5.42 Å and half at 7.60 Å", "energy_meV_per_magnetic_atom": 14.2}, {"order": "spins opposed in half of the Pu–Pu pairs at 4.16 Å, none at 4.40 Å, all at 5.42 Å and half at 7.60 Å", "energy_meV_per_magnetic_atom": 18.7}]}, "structure": {"origin_choice": 2, "cell": {"a": 4.401, "b": 5.417, "c": 9.02}, "sites": [["Pu", "2a", 0.25, 0.25, 0.1259], ["S", "2b", 0.25, 0.75, 0.0664], ["I", "2b", 0.25, 0.75, 0.6307]], "relaxed_in": "r²SCAN+rVV10", "starting_structure": "a calculated one, made by putting other elements into a structure from the Materials Project or the Crystallography Open Database and relaxing it with the learned potential PET-OMat"}, "ground_state": {"method": "r²SCAN+rVV10", "program": "dft", "energy_above_hull_meV_per_atom": 42}, "notes_on_the_results": {"notes": ["By their coarse meshes of k-points, the list's energies can be several meV off.", "The magnetic order is undecided, since the lowest states are too close to rank with confidence. One of them has opposed spins and no net moment, and the values are for another. The pairs that S bridges at over 140° are Pu–S–Pu at 5.42 Å (158°).", "This is the lowest state found from 13 collinear starts. The list's distances and energies, per Pu, are from rougher runs with fewer k-points, on the structure relaxed from parallel spins. With the full k-points, and relaxed only where that promised a gain, the best other state lies 0.3 meV per Pu higher. The list leaves out further states, from +19.4 up."]}}